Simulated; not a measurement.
{"step": "Mo(OH)Cl4* → MoOCl4* + H*", "face": "Mo(321)", "about": "Part of a network of reactions for the thermal atomic layer deposition of Mo on itself. The slab was cut from the crystal at rev-vdW-DF2's lattice (a = 3.149 Å), and is 8.2 Å thick, with its lowest 45% of atoms held. It has narrow (110) terraces, between close-packed steps. In rev-vdW-DF2's tests of this slab with Cl, CO and an adatom, a finer k-mesh than the energies' moved an energy of adsorption by up to 0.02 eV (0.9%), a wider cell (where the site was the same) by 0.010 eV (0.5%), and more held layers by 0.007 eV (0.4%), where the percentages are of those energies' mean size.", "method": "Plane-wave PAW DFT in our DFT code. rev-vdW-DF2 made the structures and vibrations, from starts that learned potentials proposed, and r²SCAN+rVV10, optB88-vdW and RPBE are single points on those structures. optB88-vdW is close kin to rev-vdW-DF2, so their agreement shows little, and RPBE has no dispersion, so it binds large fragments too weakly. A star marks what is adsorbed. Each fragment is alone in its cell on a clean face, where a film that grows is crowded and rough. Energies are electronic, with no zero-point energy unless they say so. The slab is Mo66, with its lowest 30 atoms held, in a cell of 1.11 nm² by 25 Å, with a dipole correction. Its k-mesh is 2×2 shifted for structures and 3×3 for energies, which are extrapolated from a Gaussian smearing of 0.2 eV. Each energy had a search for lower electronic states. rev-vdW-DF2's also tested for a magnet, and the other methods have spin only where it found one. Wavenumbers are with the slab held still, so by the reduced mass the stretch of a bond to one of its atoms is too low, by up to about half where that atom is much the lighter. Reactants and products are each at their lowest found, and apart, from runs that aren't among those timed here. For a metal complex that any cycle doses, a whole silane, H2, O2, O3 and N2O, that is only among the forms in which it lands from the gas. Atoms count as bonded within 1.22 times the sum of their covalent radii plus 0.1 Å, and hollows of different stacking aren't told apart.", "search": "The learned potential PET-MAD began 36 scans and 80 guesses with the bonds half made, and refined the lowest, which it also tried at 24 other places. Another learned potential climbed from 32 copies of the lowest tops. DFT tried 1 of the lowest paths, and a lower one may exist. Moves between sites and conformers are taken to be faster than the step. One calculator jumped between all these structures, which is the likely cause of any warning on its trajectory's energy.", "known_errors": ["Against 15 barriers of small molecules on Ru, Rh, Ir and NiAl, derived from measurements (three are those of functionals that match molecular beams, one of them RPBE), the mean absolute error was 0.41 eV (46% of the mean size) in rev-vdW-DF2, 0.50 (55%) in r²SCAN+rVV10, 0.35 (39%) in optB88-vdW and 0.16 (18%) in RPBE. On average rev-vdW-DF2 put the 7 from the gas 0.56 eV (77%) too low, the 5 splittings on the surface 0.29 eV (31%) too low and the 3 recombinations 0.28 eV (22%) too high. In rev-vdW-DF2, 29 differences between them of over 0.2 eV (0.87 on average) were 58% off, and 86% had the right sign. So rev-vdW-DF2 missed our pass mark (0.2 eV and 25%, with differences under 50% off and 85% right in sign). RPBE met it. Trends between faces are barely tested. No measured case had a halogen, a precursor or a large ligand, or was on Mo or a silicide.", "In all 26 whole reactions that were checked against tabulated enthalpies (of metal halides, carbonyls and RuO₄), all four methods put the way from the gaseous precursor to the film too far uphill, by a mean 1.6 to 1.9 eV a molecule (47% to 57% of the mean size). Their spread doesn't show this error, and how it's shared among the steps is unknown.", "A random 162 steps were searched again on PET-MAD alone, about three times as hard and from another seed. In rev-vdW-DF2 its top was over 0.1 eV lower (about 14% of a typical barrier) in 24, and that much higher in 11. Only 10 of the lower ones were converged saddles that lead to the products, and those were at most 0.5 eV lower.", "As a test of the program alone, VASP made r²SCAN+rVV10 single points on the same structures for 1099 steps of smaller fragments without spin. Its barriers differed from our DFT code's by a mean 0.004 eV (0.6% of their mean size), and by at most 0.03."], "outcome": "The top is a saddle that was converged on DFT's forces, with a negative curvature along its mode. DFT relaxations from its two sides gave the structures before and after it. Those could stop at 0.05 eV/Å, so either may be a shelf and no true minimum.", "top_above_the_reactants_eV": {"rev-vdW-DF2": 0.82, "r²SCAN+rVV10": 0.92, "optB88-vdW": 0.86, "RPBE": 0.83, "range": "0.10 eV, 12% of their mean size (0.10 eV without RPBE)"}, "reaction_energy_eV": {"rev-vdW-DF2": -1.03, "r²SCAN+rVV10": -1.08, "optB88-vdW": -1.05, "RPBE": -0.99, "range": "0.09 eV, 9% of their mean size (0.05 eV without RPBE)", "signs": "agree"}, "rates": {"about": "By transition-state theory, at kT/h over the highest in free energy of the top and the two sides, with no tunnelling, diffusion or count of equivalent paths. Where two fragments meet, a constant is per site, and is to be multiplied by both coverages. The adsorbate's atoms vibrate harmonically on a rigid slab, with imaginary modes and those under 50 cm⁻¹ raised to that, which understates the entropy of what is loosely bound.", "°C": [200, 300, 400], "forward": {"rev-vdW-DF2_zero_point_change_to_the_top_eV": -0.21, "rev-vdW-DF2_prefactor_over_the_top_at_300_°C_per_s": "1.7e+13", "log10_rate_constant_per_s": {"rev-vdW-DF2": [6.6, 7.8, 8.7], "r²SCAN+rVV10": [5.5, 6.9, 8.0], "optB88-vdW": [6.2, 7.5, 8.4], "RPBE": [6.5, 7.7, 8.6], "range": [1.1, 0.9, 0.7], "range_without_RPBE": [1.1, 0.9, 0.7]}}, "backward": {"rev-vdW-DF2_zero_point_change_to_the_top_eV": -0.08, "rev-vdW-DF2_prefactor_over_the_top_at_300_°C_per_s": "1.0e+13", "log10_rate_constant_per_s": {"rev-vdW-DF2": [-6.0, -2.6, -0.2], "r²SCAN+rVV10": [-7.5, -3.9, -1.3], "optB88-vdW": [-6.5, -3.1, -0.6], "RPBE": [-5.7, -2.3, 0.0], "range": [1.8, 1.6, 1.3], "range_without_RPBE": [1.5, 1.3, 1.1]}}}, "in_rev-vdW-DF2": {"apart": {"Mo(OH)Cl4*": "Mo to 4 Mo; Cl to 2 Mo (×3); O to 2 Mo", "MoOCl4*": "Mo to 4 Mo; Cl to 2 Mo (×3); O to 3 Mo", "H*": "H to 2 Mo"}, "along_the_path": {"before": {"eV_against_the_top_on_the_structures_mesh": -0.76, "parting_O6–H7_Å": 0.99, "bonded": "Mo to 4 Mo; Cl to 2 Mo (×3); O to 2 Mo"}, "top": {"eV_against_the_top_on_the_structures_mesh": 0.0, "parting_O6–H7_Å": 1.26, "bonded": "Mo to 4 Mo; Cl to 2 Mo (×3); O to 2 Mo; H to 1 Mo"}, "after": {"eV_against_the_top_on_the_structures_mesh": -1.87, "parting_O6–H7_Å": 3.84, "bonded": "Mo to 4 Mo; Cl to 2 Mo (×3); O to 3 Mo; H to 2 Mo"}}, "at_the_top": {"bonds_to_the_slab_Å": {"Mo1–Mo(s)": [2.63, 2.69, 3.01, 3.19], "Cl3–Mo(s)": [2.45, 2.52], "Cl4–Mo(s)": [2.41, 2.73], "Cl5–Mo(s)": [2.48, 2.62], "O6–Mo(s)": [2.1, 2.16], "H7–Mo(s)": [2.16]}, "own_bonds_Å": {"Mo1–Cl2": 2.37, "Mo1–Cl3": 2.66, "Mo1–Cl4": 2.58, "Mo1–Cl5": 2.54, "Mo1–O6": 2.09}, "bader_charge_e": -2.0, "bader_charges_e": {"Mo1": 1.13, "Cl2": -0.53, "Cl3": -0.56, "Cl4": -0.54, "Cl5": -0.56, "O6": -1.07, "H7": 0.13}, "work_function_eV": {"clean": 4.45, "with_it": 5.26}, "d_band_centre_of_the_bonded_atoms_when_clean_eV": -0.19, "largest_move_of_a_slab_atom_Å": 0.19, "wavenumbers_cm-1": "1523i 53 67 75 100 116 129 139 149 172 192 216 227 258 262 278 325 393 493 585 1018", "structure_Å": "Mo1 0.00 0.00 1.28; Cl2 0.37 0.41 3.59; Cl3 0.08 -2.55 2.06; Cl4 -2.40 -0.31 2.19; Cl5 2.54 0.03 1.41; O6 0.17 2.05 0.93; H7 0.63 3.21 1.15; Mo(s) -1.48 0.69 -1.46; Mo(s) 0.52 -1.18 -1.44; Mo(s) 1.42 1.24 -0.63; Mo(s) -1.46 -1.89 0.17; Mo(s) 0.56 -3.88 0.05; Mo(s) -3.44 -0.05 0.04; Mo(s) 3.52 -0.63 -0.76; Mo(s) -0.54 3.21 -0.68"}}, "run_times": ["a search for a fragment's poses with the learned potential PET-MAD (73 atoms): 699 s on 16 vCPUs (AMD EPYC).", "a search for a step's saddles with the learned potential PET-MAD (73 atoms): 2,768 s on 16 vCPUs (Intel Xeon).", "rev-vdW-DF2 search for a saddle and its ends in our DFT code, with the learned potential PET-MAD choosing the steps (73 atoms): 698 s on 16 vCPUs (AMD EPYC).", "rev-vdW-DF2 relaxation of a slab in our DFT code (66 atoms): 29 s on 16 vCPUs (AMD EPYC).", "rev-vdW-DF2 single point on a slab in our DFT code, with a search for lower electronic states, 3 runs (66 to 73 atoms): 16 to 517 s each on 16 vCPUs (AMD EPYC).", "r²SCAN+rVV10 single point on a slab in our DFT code, with a search for lower electronic states, 2 runs (66 to 73 atoms): 117 to 224 s each on 16 vCPUs (AMD EPYC).", "optB88-vdW single point on a slab in our DFT code, with a search for lower electronic states, 2 runs (66 to 73 atoms): 36 to 73 s each on 16 vCPUs (AMD EPYC).", "RPBE single point on a slab in our DFT code, with a search for lower electronic states, 2 runs (66 to 73 atoms): 34 to 70 s each on 16 vCPUs (AMD EPYC).", "searches for saddles and their ends with a learned potential, and not DFT (73 atoms): 29 s on one shared H100.", "rev-vdW-DF2 force constants of an adsorbate by finite differences in our DFT code, 2 runs (73 atoms): 302 to 456 s each on 16 vCPUs (AMD EPYC)."]}